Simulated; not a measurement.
{"formula": "La3Pt2Zn2Ge4", "space_group": "Immm", "property": "relaxed structure and formation energy", "method": {"name": "r²SCAN", "program": "dft", "known_error": "On alloys and other crystals with few anions or none in our tests, it missed measured formation enthalpies by 0.05 eV per atom and volumes by 1.5% on average. Its competing phases and elements may have used any of our builds. Put on one zero, their energies agreed within 0.13 meV per atom in nine of ten, but about one magnetic run in fifty ended in another state."}, "notes": ["A learned potential took the relaxation's first steps, and DFT finished it. No distortion of lower symmetry was looked for, except any that an order of spins or orbitals brings, so the crystal may be unstable against one.", "The values with spin–orbit coupling rest on a further run, with no atom moved. All the others leave it out.", "The hull is built from a list of measured and predicted phases of these elements, in the same method. Most of those were relaxed by a learned potential and then loosely by DFT, which in a few left the potential's cell as it was.", "In our tests the cohesive energies of 22 transition metals missed by 0.4 eV per atom on average, and a compound carries its elements' errors in proportion.", "The states at the Fermi level are averaged over about 0.1 eV.", "A label such as La1 counts that element's sites, in the structure's order.", "The formation energy is relative to double hcp La, fcc Pt, hcp Zn and diamond Ge.", "Our list of phases has no other structure of this formula, so none was compared."], "values": {"formation_energy_eV_per_atom": -0.952, "energy_above_hull_meV_per_atom": 0, "cohesive_energy_eV_per_atom": 4.73, "band_gap_eV": 0.0, "states_at_fermi_level_per_eV_per_atom": 0.38, "unenhanced_sommerfeld_coefficient_mJ_per_K2_per_mol_of_atoms": 0.89, "density_g_per_cm3": 8.65, "volume_Å3_per_atom": 21.44, "magnetic_order": "none", "formation_energy_with_spin_orbit_eV_per_atom": -0.946, "band_gap_with_spin_orbit_eV": 0.0, "states_at_fermi_level_with_spin_orbit_per_eV_per_atom": 0.36, "dimensions_of_bonding": 3, "is_polar": false, "nearest_neighbours_Å": {"Pt–Ge": 2.48, "Zn–Ge": 2.58, "La–Ge": 3.24, "La–Pt": 3.24}, "neighbours": {"La1": "4 Pt at 3.24 Å and 8 Ge at 3.28 Å", "La2": "6 Ge (2 at 3.24 and 4 at 3.27 Å), 4 Pt at 3.28 Å and 4 Zn (2 at 3.44 and 2 at 3.47 Å)", "Pt": "3 Ge (2 at 2.48 and 1 at 2.49 Å) and 6 La (2 at 3.24 and 4 at 3.28 Å)", "Zn": "4 Ge (2 at 2.58 and 2 at 2.63 Å), 4 Zn at 3.03 Å and 4 La (2 at 3.44 and 2 at 3.47 Å)", "Ge1": "2 Pt at 2.48 Å, 1 Ge at 2.52 Å and 6 La (2 at 3.24 and 4 at 3.28 Å)", "Ge2": "1 Pt at 2.49 Å, 4 Zn (2 at 2.58 and 2 at 2.63 Å) and 4 La at 3.27 Å"}, "lowest_mixture_of_other_formulas": [{"formula": "La3Pt2Ge4", "space_group": "C2/m", "share_of_atoms": 0.409, "formation_energy_eV_per_atom": -1.111, "structure_is_by_analogy": true}, {"formula": "LaPtZnGe2", "space_group": "P4/nmm", "share_of_atoms": 0.303, "formation_energy_eV_per_atom": -0.846, "structure_is_by_analogy": true}, {"formula": "LaZnGe", "space_group": "P6_3/mmc", "share_of_atoms": 0.182, "formation_energy_eV_per_atom": -0.802, "structure_is_by_analogy": true}, {"formula": "LaPt2Zn4", "space_group": "P4_2/mnm", "share_of_atoms": 0.106, "formation_energy_eV_per_atom": -0.74, "structure_is_from": "Alexandria"}], "energy_above_that_mixture_meV_per_atom": -16}, "structure": {"cell": {"a": 4.222, "b": 4.342, "c": 25.732}, "sites": [["La", "2a", 0, 0, 0], ["La", "4j", 0.5, 0, 0.3555], ["Pt", "4j", 0.5, 0, 0.0953], ["Zn", "4i", 0, 0, 0.2499], ["Ge", "4i", 0, 0, 0.451], ["Ge", "4j", 0.5, 0, 0.1922]], "relaxed_in": "r²SCAN", "before_relaxation": {"source": "a guess, made by putting other elements into another crystal's structure, and relaxing or resizing it with learned potentials", "space_group": "Immm", "cell": {"a": 4.205, "b": 4.349, "c": 25.662}, "sites": [["La", "2a", 0, 0, 0], ["La", "4j", 0.5, 0, 0.3558], ["Pt", "4j", 0.5, 0, 0.0948], ["Zn", "4i", 0, 0, 0.2504], ["Ge", "4i", 0, 0, 0.4511], ["Ge", "4j", 0.5, 0, 0.1925]]}}, "notes_on_the_results": {"notes": ["The relaxed crystal is itself among the listed phases, one built by analogy with a form of La₃Rh₂Pt₂Ge₄.", "No lower state came from starting with parallel or opposed spins."]}, "run_times": {"relaxation_and_ground_state": ["The learned potential PET-MAD, first guess at the structure, which DFT may not use (11 atoms): 13 s on 4 vCPUs (Intel Xeon).", "r²SCAN single point, 8 runs (11 atoms): from 13 s (144 k-points, light settings) to 33 s (400 k-points) on 4 vCPUs (AMD EPYC), summing to 2.7 min.", "r²SCAN single point, 4 runs (22 atoms, spin-polarised, light settings): from 16 s (72 k-points) to 43 s (100 k-points) on 16 vCPUs (AMD EPYC), summing to 1.9 min.", "r²SCAN relaxation, 2 runs (11 atoms): 12 s (144 k-points, 5 steps) and 18 s (400 k-points, 4 steps) on 16 vCPUs (AMD EPYC).", "r²SCAN single point with band energies (11 atoms, 200 k-points, bands at 174 k-points): 17 s on 16 vCPUs (AMD EPYC).", "r²SCAN single point with density of states (11 atoms, 147 k-points, 1,176-point k-mesh for the density of states): 17 s on 16 vCPUs (AMD EPYC).", "r²SCAN+SOC single point with density of states (11 atoms, 147 k-points, 1,176-point k-mesh for the density of states): 62 s on 16 vCPUs (AMD EPYC).", "Together these used 75 vCPU-minutes."]}}